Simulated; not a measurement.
{"material": "Ga on AlP(110)", "family": "semiconductors under one contact", "design": {"semiconductor": "AlP", "face": "(110)", "contact": "Ga"}, "name": "Ga on AlP(110)", "semiconductor": "AlP", "semiconductor_face": "(110)", "contact": "Ga", "contact_structure": "α-gallium", "contact_space_group": "Cmce", "spin": "none, so any magnetic order is left out", "terminating_element": null, "segregated_element": null, "method": "Periodic cells of alternating semiconductor and contact, each with two interfaces and its own orientation of the contact, which takes the strain. The learned potential PET-MAD chose each cell's endings and arrangement. Our DFT code then relaxed all but the semiconductor's middle in r²SCAN (PAW, 480 eV). A barrier joins r²SCAN's Fermi level to the bulk's HSE06 band edges through the electrostatic potential in that middle, with spin–orbit coupling in the valence edge. It and the interface energy are means of the cell's two interfaces. The interface energy is against the bulk semiconductor and the strained contact, whose strain energy is the learned potential's, at the chemical potentials given, which are in the middle of any range that is left free, and against the pure element for any added atoms. That with no reservoir has each cell at the potentials that favour it least, of those that the two crystals allow. A relaxation has settled once its forces are under 0.12 eV/Å and the next step promises under 0.03 eV, or once they are under 0.35 eV/Å and two steps have gained under 0.03 eV.", "check_against_measurements": {"summary": "The calculated electron barriers were compared with 84 published values, for cleanly laid metals and a few silicides on 16 semiconductors, and their difference between two semiconductors under one contact was 0.42 eV off (root mean square), or 0.38 eV without two partly finished cases. Diamond, SiC, GaN and ZnO were then set aside, as their barriers had been 0.6 to 1.2 eV off in separate checks of changing the contact, and on the other eleven it was 0.30 eV off, against 0.58 eV for predicting none, with barriers that were 0.16 eV too low on average, and nearly 0.4 eV on ZnS, ZnTe and CdTe. The difference between two contacts on one III–V crystal was worse than predicting none, and so was that between two nitrides or other such compounds on Si or Ge. On Ge, counting a later comparison, six of the seven contacts that were calculated under 0.35 eV measure 0.49 to 0.60. The ordered alloys, InAs, GaSb, AlSb, AlP, BP, BAs, BeTe, CdSe, the polar faces of CdS, compound contacts on any of these but Si and Ge, hole barriers, interface energies and the effect of changing the face are unchecked.", "properties": {"electron barrier": {"bar": "missed, with an error in a change of 0.42 eV, against a bar of 0.40 and 1.50 for predicting no change, once two partly finished cases are counted", "least_change_taken_as_resolved": "0.45 eV"}}, "failed": {"a barrier's change between two contacts on one III–V crystal": "an error in a change of 0.22 eV, against a bar of 0.40 and 0.17 for predicting no change", "a barrier's change between two nitrides or other such compounds on Si or Ge": "an error in a change of 0.36 eV, against a bar of 0.40 and 0.26 for predicting no change"}}, "notes": ["every interface is clean and at 0 K; the search lets the outer 3 to 4 Å of each crystal mix, which for a reactive metal can take up most or all of the contact, as that may be only 11 Å thick", "the search is short and can miss the lowest arrangement, and the barriers have no image lowering or band bending", "the k-mesh is shifted to leave out the zone's centre, so states at a band's very edge aren't sampled; a negative barrier means that the Fermi level lies in the band, and its size is rough", "VASP supplied the band edges' small steps from the k-mesh to the true extrema, and the spin–orbit shift"], "caution": "Some of these results are doubtful; see the notes after them.", "electron_barrier_eV": 0.88, "hole_barrier_eV": 1.38, "hse06_band_gap_eV": 2.26, "interface_energy_J_per_m2": 0.75, "interface_energy_with_no_reservoir_J_per_m2": 1.08, "values_are": "means over the cells", "cells_without_a_result": 0, "barrier_standard_error_eV": 0.07, "barrier_standard_error_is": "from the 0.14 eV by which such a contact's cells usually scatter", "chemical_potentials_against_the_elements_eV": {"Al": -0.75, "P": -0.75, "Ga": 0.0}, "cells": [{"contact_face": "(021)", "contact_strains_percent": [7.0, -0.0], "area_angstrom2": 84.7, "formula": "Al47Ga61P53", "electron_barrier_eV": 0.94, "hole_barrier_eV": 1.32, "interface_energy_J_per_m2": 0.59, "k_mesh": [4, 2, 1], "largest_force_eV_per_angstrom": 0.089, "relaxation_settled": true, "thickest_mixed_layer_angstrom": 1.8, "contact_atoms": 61, "contact_atoms_over_3.6_angstrom_from_the_semiconductors": 44, "structure_from_the_learned_potential": {"lattice_angstrom": [[3.869, 5.472, 0.0], [-11.608, 5.472, 0.0], [-3.36, 0.974, 38.831]], "species": ["Ga", "Ga", "Ga", "Ga", "Ga", "Ga", "Ga", "Ga", "Ga", "Ga", "Ga", "Ga", "Ga", "Ga", "P", "Ga", "Ga", "Al", "P", "Ga", "Ga", "P", "P", "Al", "P", "P", "P", "Al", "P", "Al", "P", "Al", "Al", "Al", "Al", "Al", "Al", "P", "P", "P", "P", "Al", "P", "Al", "P", "Al", "P", "Al", "P", "Al", "P", "Al", "P", "Al", "P", "Al", "P", "Al", "P", "Al", "P", "Al", "P", "Al", "P", "Al", "P", "Al", "P", "Al", "P", "Al", "P", "Al", "P", "Al", "P", "Al", "P", "Al", "P", "Al", "P", "Al", "P", "Al", "P", "Al", "P", "Al", "P", "Al", "P", "Al", "P", "Al", "P", "P", "P", "P", "P", "Al", "Al", "Al", "Al", "Al", "Al", "Al", "Al", "P", "P", "P", "P", "P", "P", "P", "Ga", "P", "Ga", "Ga", "Al", "Ga", "Ga", "Ga", "Ga", "Ga", "Ga", "Ga", "Ga", "Ga", "Ga", "Ga", "Ga", "Ga", "Ga", "Ga", "Ga", "Ga", "Ga", "Ga", "Ga", "Ga", "Ga", "Ga", "Ga", "Ga", "Ga", "Ga", "Ga", "Ga", "Ga", "Ga", "Ga", "Ga", "Ga", "Ga", "Ga", "Ga", "Ga", "Ga", "Ga"], "cartesian_positions_angstrom": [[-1.264, 5.713, -16.647], [0.079, 3.195, -15.214], [1.779, 5.178, -15.388], [-4.822, 8.313, -15.471], [-5.33, 4.86, -15.456], [-2.185, 7.965, -15.428], [-9.692, 5.268, -15.382], [-2.613, 3.848, -15.353], [-7.572, 8.454, -15.182], [-7.627, 4.93, -13.944], [-9.647, 7.299, -13.891], [-5.902, 6.778, -13.748], [-1.739, 1.761, -13.851], [-7.728, 10.732, -13.72], [-1.886, 6.763, -13.437], [0.052, 5.431, -13.492], [-3.717, 5.32, -13.493], [-5.822, 8.145, -11.637], [-7.762, 4.048, -11.718], [-9.635, 8.233, -11.623], [-1.916, 2.752, -11.568], [-7.702, 9.615, -11.619], [0.037, 4.124, -11.532], [-1.948, 8.184, -11.556], [-3.877, 4.063, -11.537], [-9.644, 6.856, -9.703], [-5.812, 6.824, -9.675], [-7.737, 5.453, -9.756], [-1.908, 1.373, -9.662], [-7.704, 10.971, -9.684], [-1.936, 6.831, -9.634], [0.014, 5.497, -9.626], [-3.873, 5.476, -9.632], [-5.805, 8.204, -7.74], [-9.648, 8.211, -7.744], [-1.92, 2.748, -7.727], [-1.939, 8.213, -7.715], [-7.741, 4.11, -7.786], [-7.723, 9.587, -7.756], [0.022, 4.105, -7.726], [-3.867, 4.097, -7.719], [-7.738, 5.467, -5.818], [-5.8, 6.84, -5.808], [-3.867, 5.475, -5.791], [-1.933, 6.839, -5.795], [0.009, 0.002, -5.805], [-9.664, 6.837, -5.814], [0.008, 5.476, -5.793], [-1.928, 1.365, -5.809], [-5.804, 8.208, -3.869], [-7.738, 4.104, -3.869], [-5.804, 2.736, -3.869], [-3.869, 4.104, -3.869], [1.935, 2.736, -3.869], [-7.738, 9.576, -3.869], [-1.935, 2.736, -3.869], [0.0, 4.104, -3.869], [-7.738, 5.472, -1.935], [-5.804, 6.84, -1.935], [-3.869, 5.472, -1.935], [-1.935, 6.84, -1.935], [0.0, 0.0, -1.935], [-9.673, 6.84, -1.935], [0.0, 5.472, -1.935], [-1.935, 1.368, -1.935], [-5.804, 8.208, 0.0], [-7.738, 4.104, 0.0], [-5.804, 2.736, 0.0], [-3.869, 4.104, 0.0], [1.935, 2.736, 0.0], [-7.738, 9.576, 0.0], [-1.935, 2.736, 0.0], [0.0, 4.104, 0.0], [-7.738, 5.472, 1.935], [-5.804, 6.84, 1.935], [-3.869, 5.472, 1.935], [-1.935, 6.84, 1.935], [0.0, 0.0, 1.935], [-9.673, 6.84, 1.935], [0.0, 5.472, 1.935], [-1.935, 1.368, 1.935], [-5.804, 8.208, 3.869], [-7.738, 4.104, 3.869], [-5.804, 2.736, 3.869], [-3.869, 4.104, 3.869], [1.935, 2.736, 3.869], [-7.738, 9.576, 3.869], [-1.935, 2.736, 3.869], [0.0, 4.104, 3.869], [-7.744, 5.47, 5.817], [-5.807, 6.839, 5.808], [-3.871, 5.477, 5.795], [-1.938, 6.848, 5.811], [-0.002, -0.008, 5.811], [-9.679, 6.837, 5.809], [-0.007, 5.472, 5.801], [-1.936, 1.353, 5.79], [-3.862, 4.105, 7.722], [-7.756, 4.117, 7.773], [-7.738, 9.555, 7.743], [-0.021, 4.096, 7.736], [-1.943, 8.232, 7.741], [-5.806, 8.193, 7.75], [-9.687, 8.206, 7.744], [-1.942, 2.718, 7.712], [-3.846, 5.495, 9.637], [-7.762, 5.484, 9.723], [-7.734, 10.905, 9.687], [-0.055, 5.481, 9.658], [-1.945, 6.892, 9.69], [-5.802, 6.818, 9.69], [-1.942, 1.285, 9.6], [-9.703, 6.84, 9.689], [-3.819, 4.066, 11.503], [-7.792, 4.15, 11.691], [-7.731, 9.506, 11.607], [-1.944, 8.298, 11.612], [-0.078, 4.073, 11.558], [-9.722, 8.208, 11.61], [-1.955, 2.618, 11.504], [-5.782, 8.142, 11.65], [-3.461, 5.24, 13.478], [-7.653, 5.236, 13.858], [-7.739, 10.498, 13.755], [-5.704, 6.789, 13.791], [-9.736, 7.166, 13.863], [-2.017, 7.204, 13.768], [-1.729, 1.435, 13.68], [-0.61, 4.887, 13.718], [-7.556, 8.289, 15.321], [1.648, 4.347, 14.964], [-4.752, 8.096, 15.741], [-2.383, 3.558, 15.188], [-9.658, 5.026, 15.466], [0.068, 6.883, 15.372], [-0.012, 2.317, 15.661], [-4.888, 5.02, 15.618], [-7.728, 7.472, 17.73], [1.126, 5.242, 17.233], [-6.039, 2.845, 16.058], [-10.585, 6.146, 17.526], [-1.238, 4.055, 17.419], [-3.481, 6.228, 17.375], [-7.858, 5.08, 18.603], [1.517, 2.928, 18.692], [-0.958, 6.794, 17.893], [-5.234, 8.218, 18.369], [-1.093, -0.019, 19.111], [-3.545, 3.621, 18.559], [-6.401, 10.206, 19.778], [-0.954, 2.852, 19.68], [-4.321, 5.982, 19.734], [1.978, 3.678, 21.158], [-0.749, 7.26, 20.423], [-6.542, 5.17, 20.84], [-6.839, 8.179, 21.237], [1.679, 6.595, 21.148], [-3.083, 3.949, 21.134], [-8.858, 6.546, 20.982], [-0.503, 4.819, 21.428], [-2.527, 8.173, 21.989]]}, "structure_relaxed_in_r2scan": {"lattice_angstrom": [[3.869, 5.472, 0.0], [-11.608, 5.472, 0.0], [-3.377, 0.913, 39.003]], "species": ["Ga", "Ga", "Ga", "Ga", "Ga", "Ga", "Ga", "Ga", "Ga", "Ga", "Ga", "Ga", "Ga", "Ga", "P", "Ga", "Ga", "Al", "P", "Ga", "Ga", "P", "P", "Al", "P", "P", "P", "Al", "P", "Al", "P", "Al", "Al", "Al", "Al", "Al", "Al", "P", "P", "P", "P", "Al", "P", "Al", "P", "Al", "P", "Al", "P", "Al", "P", "Al", "P", "Al", "P", "Al", "P", "Al", "P", "Al", "P", "Al", "P", "Al", "P", "Al", "P", "Al", "P", "Al", "P", "Al", "P", "Al", "P", "Al", "P", "Al", "P", "Al", "P", "Al", "P", "Al", "P", "Al", "P", "Al", "P", "Al", "P", "Al", "P", "Al", "P", "Al", "P", "P", "P", "P", "P", "Al", "Al", "Al", "Al", "Al", "Al", "Al", "Al", "P", "P", "P", "P", "P", "P", "P", "Ga", "P", "Ga", "Ga", "Al", "Ga", "Ga", "Ga", "Ga", "Ga", "Ga", "Ga", "Ga", "Ga", "Ga", "Ga", "Ga", "Ga", "Ga", "Ga", "Ga", "Ga", "Ga", "Ga", "Ga", "Ga", "Ga", "Ga", "Ga", "Ga", "Ga", "Ga", "Ga", "Ga", "Ga", "Ga", "Ga", "Ga", "Ga", "Ga", "Ga", "Ga", "Ga", "Ga", "Ga"], "cartesian_positions_angstrom": [[-1.482, 5.903, -16.712], [0.004, 3.268, -15.268], [1.648, 5.375, -15.572], [-4.867, 8.407, -15.476], [-5.337, 4.868, -15.526], [-2.287, 8.033, -15.334], [-9.631, 5.383, -15.467], [-2.691, 3.754, -15.5], [-7.584, 8.387, -15.246], [-7.596, 4.898, -13.915], [-9.758, 7.381, -13.963], [-5.889, 6.774, -13.8], [-1.654, 1.729, -13.854], [-7.695, 10.637, -13.786], [-1.907, 6.732, -13.433], [0.007, 5.363, -13.534], [-3.72, 5.254, -13.524], [-5.81, 8.116, -11.646], [-7.752, 4.032, -11.682], [-9.646, 8.213, -11.649], [-1.882, 2.731, -11.595], [-7.701, 9.59, -11.637], [0.05, 4.141, -11.529], [-1.941, 8.158, -11.545], [-3.865, 4.033, -11.543], [-9.642, 6.847, -9.708], [-5.805, 6.809, -9.679], [-7.738, 5.448, -9.745], [-1.893, 1.376, -9.658], [-7.701, 10.956, -9.702], [-1.936, 6.818, -9.62], [0.031, 5.509, -9.626], [-3.869, 5.454, -9.652], [-5.803, 8.195, -7.752], [-9.648, 8.203, -7.761], [-1.913, 2.746, -7.733], [-1.941, 8.211, -7.716], [-7.744, 4.103, -7.775], [-7.72, 9.581, -7.762], [0.027, 4.104, -7.726], [-3.865, 4.091, -7.722], [-7.74, 5.464, -5.82], [-5.804, 6.838, -5.808], [-3.868, 5.472, -5.799], [-1.931, 6.836, -5.794], [0.011, -0.004, -5.814], [-9.664, 6.844, -5.814], [0.012, 5.475, -5.797], [-1.922, 1.369, -5.804], [-5.804, 8.208, -3.869], [-7.738, 4.104, -3.869], [-5.804, 2.736, -3.869], [-3.869, 4.104, -3.869], [1.935, 2.736, -3.869], [-7.738, 9.576, -3.869], [-1.935, 2.736, -3.869], [0.0, 4.104, -3.869], [-7.738, 5.472, -1.935], [-5.804, 6.84, -1.935], [-3.869, 5.472, -1.935], [-1.935, 6.84, -1.935], [0.0, 0.0, -1.935], [-9.673, 6.84, -1.935], [0.0, 5.472, -1.935], [-1.935, 1.368, -1.935], [-5.804, 8.208, 0.0], [-7.738, 4.104, 0.0], [-5.804, 2.736, 0.0], [-3.869, 4.104, 0.0], [1.935, 2.736, 0.0], [-7.738, 9.576, 0.0], [-1.935, 2.736, 0.0], [0.0, 4.104, 0.0], [-7.738, 5.472, 1.935], [-5.804, 6.84, 1.935], [-3.869, 5.472, 1.935], [-1.935, 6.84, 1.935], [0.0, 0.0, 1.935], [-9.673, 6.84, 1.935], [0.0, 5.472, 1.935], [-1.935, 1.368, 1.935], [-5.804, 8.208, 3.869], [-7.738, 4.104, 3.869], [-5.804, 2.736, 3.869], [-3.869, 4.104, 3.869], [1.935, 2.736, 3.869], [-7.738, 9.576, 3.869], [-1.935, 2.736, 3.869], [0.0, 4.104, 3.869], [-7.742, 5.474, 5.809], [-5.803, 6.841, 5.806], [-3.869, 5.476, 5.795], [-1.939, 6.849, 5.806], [0.0, -0.009, 5.811], [-9.679, 6.842, 5.807], [-0.013, 5.47, 5.8], [-1.939, 1.351, 5.783], [-3.863, 4.107, 7.722], [-7.745, 4.124, 7.758], [-7.736, 9.556, 7.746], [-0.028, 4.098, 7.731], [-1.941, 8.232, 7.734], [-5.796, 8.205, 7.746], [-9.692, 8.214, 7.742], [-1.946, 2.718, 7.703], [-3.849, 5.501, 9.635], [-7.753, 5.513, 9.69], [-7.725, 10.905, 9.691], [-0.06, 5.476, 9.656], [-1.949, 6.895, 9.68], [-5.793, 6.842, 9.685], [-1.945, 1.268, 9.571], [-9.701, 6.847, 9.672], [-3.818, 4.048, 11.489], [-7.787, 4.194, 11.649], [-7.721, 9.513, 11.623], [-1.972, 8.313, 11.593], [-0.068, 4.051, 11.543], [-9.702, 8.185, 11.62], [-1.952, 2.597, 11.473], [-5.758, 8.161, 11.656], [-3.439, 5.181, 13.471], [-7.595, 5.332, 13.771], [-7.747, 10.493, 13.788], [-5.558, 6.781, 13.804], [-9.766, 7.166, 13.888], [-1.998, 7.203, 13.74], [-1.772, 1.419, 13.66], [-0.687, 4.894, 13.659], [-7.514, 8.172, 15.324], [1.639, 4.341, 14.998], [-4.726, 8.113, 15.826], [-2.379, 3.511, 15.213], [-9.538, 5.011, 15.463], [0.052, 6.853, 15.377], [0.001, 2.325, 15.796], [-4.756, 5.0, 15.751], [-7.679, 7.485, 17.752], [1.029, 5.086, 17.31], [-6.01, 2.84, 16.028], [-10.567, 6.096, 17.527], [-1.405, 4.041, 17.526], [-3.453, 6.312, 17.493], [-7.902, 5.1, 18.634], [1.592, 2.818, 18.825], [-0.915, 6.765, 17.858], [-5.299, 8.238, 18.442], [-1.103, -0.104, 19.121], [-3.682, 3.745, 18.692], [-6.437, 10.268, 19.91], [-0.95, 2.886, 19.767], [-4.165, 6.185, 19.92], [1.985, 3.73, 21.277], [-0.723, 7.256, 20.386], [-6.515, 5.226, 20.846], [-6.937, 8.322, 21.418], [1.713, 6.567, 21.202], [-3.061, 3.957, 21.252], [-8.864, 6.567, 21.087], [-0.492, 4.856, 21.59], [-2.683, 8.128, 21.713]]}}, {"contact_face": "(111)", "contact_strains_percent": [6.4, 1.3], "area_angstrom2": 84.7, "formula": "Al51Ga59P55", "electron_barrier_eV": 0.84, "hole_barrier_eV": 1.42, "interface_energy_J_per_m2": 0.69, "rough_electron_barriers_at_the_semiconductors_upper_and_lower_faces_from_the_field_in_its_middle_eV": [0.89, 0.78], "k_mesh": [4, 2, 1], "largest_force_eV_per_angstrom": 0.074, "relaxation_settled": true, "thickest_mixed_layer_angstrom": 1.9, "contact_atoms": 59, "contact_atoms_over_3.6_angstrom_from_the_semiconductors": 43, "structure_from_the_learned_potential": {"lattice_angstrom": [[-3.869, 5.472, 0.0], [-11.608, -5.472, 0.0], [-2.02, -4.067, 39.329]], "species": ["Ga", "Ga", "Ga", "Ga", "Ga", "Ga", "Ga", "Ga", "Ga", "Ga", "Ga", "Ga", "Ga", "Ga", "P", "Ga", "Ga", "Ga", "Al", "Al", "Al", "P", "Ga", "P", "P", "P", "P", "P", "P", "P", "Al", "Al", "Al", "Al", "Al", "Al", "Al", "Al", "P", "P", "P", "P", "Al", "P", "Al", "P", "Al", "P", "Al", "P", "Al", "P", "Al", "P", "Al", "P", "Al", "P", "Al", "P", "Al", "P", "Al", "P", "Al", "P", "Al", "P", "Al", "P", "Al", "P", "Al", "P", "Al", "P", "Al", "P", "Al", "P", "Al", "P", "Al", "P", "Al", "P", "Al", "P", "Al", "P", "Al", "P", "Al", "P", "Al", "P", "Al", "P", "P", "P", "P", "P", "Al", "Al", "Al", "Al", "Al", "Al", "Al", "P", "P", "P", "Al", "P", "P", "Al", "P", "Al", "P", "Al", "P", "Al", "P", "Ga", "Ga", "P", "Ga", "Ga", "Ga", "Ga", "Ga", "Ga", "Ga", "Ga", "Ga", "Ga", "Ga", "Ga", "Ga", "Ga", "Ga", "Ga", "Ga", "Ga", "Ga", "Ga", "Ga", "Ga", "Ga", "Ga", "Ga", "Ga", "Ga", "Ga", "Ga", "Ga", "Ga", "Ga", "Ga", "Ga", "Ga", "Ga", "Ga", "Ga", "Ga"], "cartesian_positions_angstrom": [[-5.379, 1.505, -16.562], [-8.21, -1.062, -15.961], [-12.14, -3.789, -15.655], [-7.67, 2.786, -17.114], [-12.862, -0.605, -15.59], [-9.874, 2.441, -15.677], [-10.487, -1.878, -15.113], [-5.707, -0.603, -15.187], [-3.154, 3.166, -15.59], [-5.867, 3.809, -15.3], [-5.299, 1.545, -13.834], [-9.814, -4.158, -13.878], [-2.283, 1.685, -13.707], [-3.546, -0.465, -13.718], [-9.616, 1.397, -13.556], [-11.417, -0.129, -13.456], [-7.669, 0.051, -13.564], [-4.126, 5.182, -13.723], [-9.673, -2.774, -11.683], [-5.74, 2.693, -11.552], [-9.665, 2.744, -11.615], [-3.814, -1.452, -11.594], [-1.959, 2.811, -11.59], [-7.742, -1.377, -11.67], [-11.587, -1.378, -11.502], [-3.906, 4.168, -11.559], [-9.656, -4.089, -9.703], [-5.782, 1.295, -9.669], [-9.658, 1.368, -9.686], [-1.952, 1.419, -9.672], [-3.822, -0.018, -9.681], [-11.599, 0.021, -9.611], [-7.744, -0.031, -9.692], [-3.885, 5.541, -9.654], [-5.787, 2.712, -7.744], [-9.668, -2.734, -7.743], [-9.655, 2.734, -7.74], [-1.947, 2.764, -7.726], [-3.842, -1.384, -7.751], [-11.6, -1.366, -7.71], [-7.73, -1.377, -7.747], [-3.883, 4.125, -7.751], [-11.604, 0.007, -5.788], [-1.941, 1.372, -5.811], [-7.733, -0.004, -5.805], [-9.671, -4.103, -5.811], [-3.862, -0.012, -5.807], [-9.663, 1.367, -5.808], [-11.611, -5.467, -5.799], [-5.795, 1.356, -5.807], [-5.804, -2.736, -3.869], [-11.608, -1.368, -3.869], [-5.804, 2.736, -3.869], [-7.738, -1.368, -3.869], [-1.935, 2.736, -3.869], [-3.869, -1.368, -3.869], [-9.673, -2.736, -3.869], [-3.869, 4.104, -3.869], [-3.869, 0.0, -1.935], [-9.673, 1.368, -1.935], [0.0, 0.0, -1.935], [-5.804, 1.368, -1.935], [-11.608, 0.0, -1.935], [-1.935, 1.368, -1.935], [-7.738, 0.0, -1.935], [-9.673, -4.104, -1.935], [-13.542, -2.736, 0.0], [-3.869, -1.368, 0.0], [-9.673, -2.736, 0.0], [-3.869, 4.104, 0.0], [-5.804, -2.736, 0.0], [-11.608, -1.368, 0.0], [-5.804, 2.736, 0.0], [-7.738, -1.368, 0.0], [-11.608, 0.0, 1.935], [-1.935, 1.368, 1.935], [-7.738, 0.0, 1.935], [-9.673, -4.104, 1.935], [-3.869, 0.0, 1.935], [-9.673, 1.368, 1.935], [-11.608, -5.472, 1.935], [-5.804, 1.368, 1.935], [-9.673, 2.736, 3.869], [-11.608, -1.368, 3.869], [-5.804, 2.736, 3.869], [-7.738, -1.368, 3.869], [-1.935, 2.736, 3.869], [-3.869, -1.368, 3.869], [-9.673, -2.736, 3.869], [-3.869, 4.104, 3.869], [-3.878, 0.003, 5.799], [-9.676, 1.37, 5.816], [-0.006, -0.002, 5.803], [-5.815, 1.368, 5.81], [-11.607, -0.002, 5.797], [-1.939, 1.366, 5.802], [-7.745, -0.01, 5.821], [-9.674, -4.113, 5.788], [-3.886, -1.36, 7.74], [-3.876, 4.092, 7.736], [-11.606, -1.381, 7.722], [-7.744, -1.372, 7.779], [-1.936, 2.731, 7.73], [-5.824, 2.742, 7.74], [-9.674, -2.746, 7.713], [-9.679, 2.726, 7.763], [-3.896, 0.033, 9.653], [-3.877, 5.456, 9.67], [-11.606, -0.013, 9.646], [-1.94, 1.358, 9.666], [-9.674, -4.131, 9.625], [-5.828, 1.391, 9.693], [-7.743, 0.001, 9.732], [-9.679, 1.359, 9.712], [-3.922, -1.346, 11.566], [-1.946, 2.731, 11.586], [-3.884, 4.081, 11.628], [-5.864, 2.762, 11.623], [-11.608, -1.412, 11.553], [-9.642, -2.728, 11.514], [-7.714, -1.37, 11.682], [-9.686, 2.696, 11.681], [-1.905, 1.329, 13.503], [-3.645, -0.238, 13.608], [-3.81, 5.507, 13.508], [-9.617, -4.108, 13.404], [-11.629, -0.084, 13.498], [-6.204, 1.577, 13.843], [-7.919, -0.632, 13.986], [-9.577, 1.294, 13.791], [-6.754, 3.621, 15.488], [-2.006, 2.331, 15.617], [-9.412, -2.692, 15.29], [-5.462, -0.339, 15.4], [-3.376, 4.516, 15.707], [-6.759, -2.518, 15.468], [-11.6, -1.42, 15.613], [-4.602, 2.145, 16.061], [-8.286, 1.601, 16.02], [-2.193, 0.094, 17.009], [-12.982, 0.398, 17.005], [-3.855, -1.893, 18.043], [-12.543, -3.335, 17.992], [-10.737, -0.851, 17.987], [-5.262, 0.376, 17.897], [-15.245, -0.296, 18.234], [-8.04, -2.698, 17.732], [-8.218, -0.083, 17.912], [-5.161, 3.004, 18.577], [-10.182, -3.312, 19.037], [-9.717, 2.077, 18.801], [-3.043, 0.877, 19.394], [-13.024, -1.34, 19.476], [-6.573, -0.541, 19.875], [-4.476, 2.269, 21.056], [-15.071, -0.68, 20.924], [-8.646, 0.762, 20.842], [-6.745, 3.833, 20.682], [-11.807, -2.826, 21.301], [-11.139, 0.223, 20.391], [-9.176, 3.306, 21.369], [-1.709, 0.558, 21.654], [-9.198, -3.891, 21.374], [-6.368, 0.978, 22.175], [-2.815, 3.227, 22.961]]}, "structure_relaxed_in_r2scan": {"lattice_angstrom": [[-3.869, 5.472, 0.0], [-11.608, -5.472, 0.0], [-2.079, -3.799, 39.443]], "species": ["Ga", "Ga", "Ga", "Ga", "Ga", "Ga", "Ga", "Ga", "Ga", "Ga", "Ga", "Ga", "Ga", "Ga", "P", "Ga", "Ga", "Ga", "Al", "Al", "Al", "P", "Ga", "P", "P", "P", "P", "P", "P", "P", "Al", "Al", "Al", "Al", "Al", "Al", "Al", "Al", "P", "P", "P", "P", "Al", "P", "Al", "P", "Al", "P", "Al", "P", "Al", "P", "Al", "P", "Al", "P", "Al", "P", "Al", "P", "Al", "P", "Al", "P", "Al", "P", "Al", "P", "Al", "P", "Al", "P", "Al", "P", "Al", "P", "Al", "P", "Al", "P", "Al", "P", "Al", "P", "Al", "P", "Al", "P", "Al", "P", "Al", "P", "Al", "P", "Al", "P", "Al", "P", "P", "P", "P", "P", "Al", "Al", "Al", "Al", "Al", "Al", "Al", "P", "P", "P", "Al", "P", "P", "Al", "P", "Al", "P", "Al", "P", "Al", "P", "Ga", "Ga", "P", "Ga", "Ga", "Ga", "Ga", "Ga", "Ga", "Ga", "Ga", "Ga", "Ga", "Ga", "Ga", "Ga", "Ga", "Ga", "Ga", "Ga", "Ga", "Ga", "Ga", "Ga", "Ga", "Ga", "Ga", "Ga", "Ga", "Ga", "Ga", "Ga", "Ga", "Ga", "Ga", "Ga", "Ga", "Ga", "Ga", "Ga", "Ga", "Ga"], "cartesian_positions_angstrom": [[-5.42, 1.392, -16.721], [-8.343, -0.992, -16.164], [-12.29, -3.799, -15.806], [-7.692, 2.672, -17.263], [-13.02, -0.609, -15.569], [-9.78, 2.503, -15.62], [-10.53, -1.927, -15.157], [-5.841, -0.552, -15.154], [-3.254, 3.048, -15.633], [-5.931, 3.707, -15.494], [-5.069, 1.597, -13.888], [-9.733, -4.098, -13.846], [-2.282, 1.594, -13.716], [-3.553, -0.624, -13.817], [-9.619, 1.385, -13.532], [-11.425, -0.131, -13.494], [-7.78, -0.07, -13.613], [-4.102, 5.47, -13.525], [-9.675, -2.767, -11.647], [-5.731, 2.669, -11.611], [-9.65, 2.73, -11.6], [-3.801, -1.465, -11.623], [-1.95, 2.824, -11.638], [-7.729, -1.386, -11.643], [-11.586, -1.366, -11.522], [-3.909, 4.168, -11.557], [-9.663, -4.092, -9.674], [-5.773, 1.302, -9.694], [-9.662, 1.367, -9.67], [-1.952, 1.433, -9.695], [-3.813, -0.019, -9.719], [-11.603, 0.018, -9.626], [-7.738, -0.017, -9.693], [-3.894, 5.544, -9.649], [-5.786, 2.714, -7.765], [-9.668, -2.728, -7.737], [-9.654, 2.74, -7.741], [-1.949, 2.758, -7.74], [-3.842, -1.377, -7.768], [-11.606, -1.367, -7.716], [-7.728, -1.37, -7.748], [-3.882, 4.126, -7.746], [-11.604, 0.007, -5.794], [-1.938, 1.377, -5.809], [-7.73, -0.0, -5.808], [-9.673, -4.103, -5.805], [-3.858, -0.01, -5.818], [-9.665, 1.372, -5.807], [-11.614, -5.467, -5.801], [-5.792, 1.364, -5.814], [-5.804, -2.736, -3.869], [-11.608, -1.368, -3.869], [-5.804, 2.736, -3.869], [-7.738, -1.368, -3.869], [-1.935, 2.736, -3.869], [-3.869, -1.368, -3.869], [-9.673, -2.736, -3.869], [-3.869, 4.104, -3.869], [-3.869, 0.0, -1.935], [-9.673, 1.368, -1.935], [0.0, 0.0, -1.935], [-5.804, 1.368, -1.935], [-11.608, 0.0, -1.935], [-1.935, 1.368, -1.935], [-7.738, 0.0, -1.935], [-9.673, -4.104, -1.935], [-13.542, -2.736, 0.0], [-3.869, -1.368, 0.0], [-9.673, -2.736, 0.0], [-3.869, 4.104, 0.0], [-5.804, -2.736, 0.0], [-11.608, -1.368, 0.0], [-5.804, 2.736, 0.0], [-7.738, -1.368, 0.0], [-11.608, 0.0, 1.935], [-1.935, 1.368, 1.935], [-7.738, 0.0, 1.935], [-9.673, -4.104, 1.935], [-3.869, 0.0, 1.935], [-9.673, 1.368, 1.935], [-11.608, -5.472, 1.935], [-5.804, 1.368, 1.935], [-9.673, 2.736, 3.869], [-11.608, -1.368, 3.869], [-5.804, 2.736, 3.869], [-7.738, -1.368, 3.869], [-1.935, 2.736, 3.869], [-3.869, -1.368, 3.869], [-9.673, -2.736, 3.869], [-3.869, 4.104, 3.869], [-3.879, -0.0, 5.809], [-9.676, 1.373, 5.808], [-0.004, -0.002, 5.807], [-5.813, 1.372, 5.808], [-11.607, 0.002, 5.802], [-1.941, 1.364, 5.802], [-7.743, -0.003, 5.814], [-9.676, -4.107, 5.792], [-3.888, -1.361, 7.751], [-3.878, 4.098, 7.741], [-11.611, -1.37, 7.73], [-7.746, -1.362, 7.761], [-1.936, 2.735, 7.734], [-5.82, 2.745, 7.741], [-9.677, -2.736, 7.718], [-9.686, 2.733, 7.754], [-3.891, 0.033, 9.673], [-3.881, 5.455, 9.683], [-11.619, -0.007, 9.67], [-1.94, 1.362, 9.667], [-9.687, -4.124, 9.628], [-5.824, 1.388, 9.682], [-7.749, 0.013, 9.706], [-9.687, 1.363, 9.688], [-3.917, -1.34, 11.591], [-1.953, 2.725, 11.595], [-3.883, 4.085, 11.629], [-5.853, 2.767, 11.608], [-11.622, -1.398, 11.588], [-9.661, -2.73, 11.524], [-7.723, -1.377, 11.624], [-9.672, 2.705, 11.65], [-1.944, 1.304, 13.498], [-3.688, -0.278, 13.681], [-3.838, 5.482, 13.545], [-9.656, -4.105, 13.417], [-11.66, -0.07, 13.546], [-6.151, 1.578, 13.824], [-7.986, -0.619, 13.885], [-9.616, 1.347, 13.79], [-6.582, 3.593, 15.488], [-1.999, 2.355, 15.578], [-9.399, -2.536, 15.184], [-5.525, -0.244, 15.512], [-3.517, 4.433, 15.758], [-6.671, -2.478, 15.459], [-11.631, -1.428, 15.684], [-4.539, 2.121, 16.311], [-8.098, 1.447, 15.916], [-2.27, 0.134, 17.066], [-13.025, 0.42, 16.928], [-3.742, -2.13, 17.988], [-12.423, -3.26, 17.855], [-10.816, -0.845, 18.078], [-4.914, 0.243, 18.084], [-15.285, -0.258, 18.224], [-8.056, -2.688, 17.588], [-8.378, -0.098, 17.892], [-5.072, 2.94, 18.83], [-10.114, -3.446, 18.972], [-9.792, 2.183, 18.843], [-2.828, 1.331, 19.42], [-12.869, -1.68, 19.811], [-6.637, -0.443, 19.755], [-4.19, 2.062, 21.442], [-15.169, -0.876, 20.756], [-8.651, 0.906, 20.847], [-6.767, 3.699, 20.758], [-11.831, -2.956, 21.803], [-11.21, 0.338, 20.397], [-9.255, 3.543, 21.402], [-1.795, 0.366, 21.737], [-9.22, -3.67, 21.31], [-6.426, 1.137, 22.165], [-2.773, 3.581, 23.146]]}}, {"contact_face": "(001)", "contact_strains_percent": [0.9, -1.1], "area_angstrom2": 84.7, "formula": "Al48Ga68P53", "electron_barrier_eV": 0.88, "hole_barrier_eV": 1.37, "interface_energy_J_per_m2": 0.83, "rough_electron_barriers_at_the_semiconductors_upper_and_lower_faces_from_the_field_in_its_middle_eV": [0.83, 0.94], "k_mesh": [4, 2, 1], "largest_force_eV_per_angstrom": 0.048, "relaxation_settled": true, "thickest_mixed_layer_angstrom": 1.8, "contact_atoms": 68, "contact_atoms_over_3.6_angstrom_from_the_semiconductors": 51, "structure_from_the_learned_potential": {"lattice_angstrom": [[-7.738, 0.0, 0.0], [-3.869, -10.944, 0.0], [4.074, 0.89, 40.48]], "species": ["Ga", "Ga", "Ga", "Ga", "Ga", "Ga", "Ga", "Ga", "Ga", "Ga", "Ga", "Ga", "Ga", "Ga", "Ga", "Ga", "Ga", "Al", "P", "Ga", "Ga", "P", "P", "Ga", "P", "P", "P", "P", "Al", "Al", "Al", "Al", "P", "Al", "Al", "Al", "Al", "P", "P", "P", "P", "Al", "P", "Al", "P", "Al", "P", "Al", "P", "Al", "P", "Al", "P", "Al", "P", "Al", "P", "Al", "P", "Al", "P", "Al", "P", "Al", "P", "Al", "P", "Al", "P", "Al", "P", "Al", "P", "Al", "P", "Al", "P", "Al", "P", "Al", "P", "Al", "P", "Al", "P", "Al", "P", "Al", "P", "Al", "P", "Al", "P", "Al", "P", "Al", "P", "P", "P", "P", "P", "Al", "Al", "Al", "Al", "Al", "Al", "Al", "Al", "P", "P", "P", "P", "P", "P", "Al", "P", "P", "Al", "Ga", "Al", "Ga", "Ga", "Ga", "P", "Ga", "Ga", "Ga", "Ga", "Ga", "Ga", "Ga", "Ga", "Ga", "Ga", "Ga", "Ga", "Ga", "Ga", "Ga", "Ga", "Ga", "Ga", "Ga", "Ga", "Ga", "Ga", "Ga", "Ga", "Ga", "Ga", "Ga", "Ga", "Ga", "Ga", "Ga", "Ga", "Ga", "Ga", "Ga", "Ga", "Ga", "Ga", "Ga", "Ga", "Ga", "Ga", "Ga", "Ga"], "cartesian_positions_angstrom": [[-1.442, -3.53, -16.272], [-6.145, -2.705, -16.035], [-2.513, -0.209, -15.832], [-4.874, -5.98, -15.754], [-10.061, -7.534, -15.469], [-7.225, -7.432, -15.546], [-5.816, -0.261, -15.472], [-4.052, -9.611, -15.37], [-3.584, -2.437, -15.101], [-7.194, -4.767, -14.958], [-6.181, -9.164, -14.001], [-1.876, -3.844, -13.704], [-5.113, -3.872, -13.658], [-8.616, -6.213, -13.562], [-4.025, -0.023, -13.548], [-3.481, -5.884, -13.626], [-10.486, -10.254, -13.148], [-1.749, -2.499, -11.647], [-7.517, -1.163, -11.733], [-5.891, -8.274, -11.69], [-5.703, -2.688, -11.58], [-3.774, -1.286, -11.566], [-7.923, -7.039, -11.52], [-9.859, -8.435, -11.487], [-3.944, -6.925, -11.58], [-1.918, -4.024, -9.778], [-5.83, -4.12, -9.707], [-5.768, -9.578, -9.704], [-7.795, -5.475, -9.71], [-3.859, -5.432, -9.732], [-7.708, -0.029, -9.652], [-3.833, 0.026, -9.612], [-9.671, -9.634, -9.509], [-5.776, -8.182, -7.774], [-1.942, -2.766, -7.745], [-5.817, -2.756, -7.747], [-9.663, -8.171, -7.681], [-7.722, -6.817, -7.753], [-3.847, -6.791, -7.771], [-7.756, -1.4, -7.735], [-3.871, -1.397, -7.729], [-7.73, -5.47, -5.799], [-9.673, -9.58, -5.787], [-3.869, -5.468, -5.801], [-5.799, -9.562, -5.832], [-3.864, -0.001, -5.804], [-5.801, -4.104, -5.803], [-0.005, -0.003, -5.807], [-1.931, -4.115, -5.804], [-5.804, -2.736, -3.869], [-7.738, -6.84, -3.869], [-1.935, -2.736, -3.869], [-3.869, -6.84, -3.869], [-5.804, -8.208, -3.869], [-3.869, -1.368, -3.869], [-9.673, -8.208, -3.869], [-7.738, -1.368, -3.869], [-3.869, 0.0, -1.935], [-5.804, -4.104, -1.935], [0.0, 0.0, -1.935], [-1.935, -4.104, -1.935], [-3.869, -5.472, -1.935], [-5.804, -9.576, -1.935], [-7.738, -5.472, -1.935], [-9.673, -9.576, -1.935], [-5.804, -8.208, 0.0], [-3.869, -1.368, 0.0], [-9.673, -8.208, 0.0], [-7.738, -1.368, 0.0], [-1.935, -2.736, 0.0], [-3.869, -6.84, 0.0], [-5.804, -2.736, 0.0], [-7.738, -6.84, 0.0], [-3.869, -5.472, 1.935], [-5.804, -9.576, 1.935], [-7.738, -5.472, 1.935], [-9.673, -9.576, 1.935], [0.0, 0.0, 1.935], [-1.935, -4.104, 1.935], [-3.869, 0.0, 1.935], [-5.804, -4.104, 1.935], [-1.935, -2.736, 3.869], [-3.869, -6.84, 3.869], [-5.804, -2.736, 3.869], [-7.738, -6.84, 3.869], [-9.673, -8.208, 3.869], [-7.738, -1.368, 3.869], [-5.804, -8.208, 3.869], [-3.869, -1.368, 3.869], [-0.002, 0.002, 5.791], [-1.94, -4.11, 5.805], [-3.874, -0.008, 5.806], [-5.805, -4.114, 5.802], [-7.744, -5.476, 5.813], [-9.672, -9.576, 5.814], [-3.871, -5.478, 5.804], [-5.81, -9.582, 5.798], [-7.742, -1.38, 7.712], [-3.877, -6.851, 7.741], [-3.876, -1.381, 7.75], [-7.746, -6.833, 7.769], [-5.82, -8.205, 7.72], [-9.673, -8.206, 7.749], [-5.811, -2.751, 7.735], [-1.939, -2.752, 7.743], [-7.742, 0.034, 9.598], [-3.891, 0.01, 9.667], [-3.883, -5.51, 9.687], [-7.738, -5.495, 9.736], [-5.818, -9.572, 9.648], [-1.944, -4.145, 9.684], [-5.81, -4.139, 9.67], [-9.681, -9.553, 9.707], [-7.752, -1.345, 11.482], [-3.92, -1.432, 11.568], [-1.933, -2.724, 11.563], [-3.885, -6.841, 11.661], [-7.73, -6.865, 11.701], [-5.818, -8.242, 11.597], [-5.874, -2.768, 11.575], [-9.67, -8.201, 11.671], [-3.81, -5.224, 13.422], [-3.81, -0.188, 13.54], [-7.745, -0.108, 13.5], [-5.819, -9.72, 13.451], [-1.541, -3.916, 13.792], [-9.624, -9.531, 13.789], [-7.733, -6.046, 13.979], [-6.126, -3.944, 13.761], [-3.442, -2.205, 15.176], [-7.688, -2.014, 15.1], [-2.425, -5.791, 15.541], [-5.328, -5.898, 15.472], [-5.661, -8.383, 15.384], [-8.51, -7.941, 15.705], [-8.596, -10.8, 15.958], [-11.032, -9.325, 15.899], [-9.321, -3.572, 16.381], [-5.66, -3.195, 16.216], [-6.452, -5.156, 17.784], [-3.517, -2.729, 17.793], [-6.744, -0.52, 17.523], [-6.762, -9.32, 17.468], [-2.724, -7.248, 17.695], [-4.105, -0.334, 18.535], [-4.209, -9.282, 18.352], [-7.919, -7.109, 18.312], [-3.913, -5.082, 18.488], [-7.69, -2.782, 18.118], [-5.87, -3.901, 20.124], [-2.052, -1.693, 19.838], [-9.972, -10.44, 19.98], [-6.073, -8.19, 20.008], [-2.008, -6.025, 20.1], [-4.751, -1.746, 20.818], [-4.89, -10.515, 20.682], [-8.677, -8.402, 20.615], [-4.705, -6.208, 20.753], [-8.453, -3.92, 20.548], [-6.651, -5.198, 22.533], [-2.703, -2.946, 22.121], [-6.852, -0.688, 22.239], [-6.786, -9.411, 22.433], [-2.956, -7.296, 22.384], [-4.186, -0.49, 23.185], [-4.211, -9.357, 23.048], [-8.142, -7.204, 23.016], [-4.109, -4.873, 23.083], [-7.834, -2.902, 23.032]]}, "structure_relaxed_in_r2scan": {"lattice_angstrom": [[-7.738, 0.0, 0.0], [-3.869, -10.944, 0.0], [4.079, 0.823, 40.509]], "species": ["Ga", "Ga", "Ga", "Ga", "Ga", "Ga", "Ga", "Ga", "Ga", "Ga", "Ga", "Ga", "Ga", "Ga", "Ga", "Ga", "Ga", "Al", "P", "Ga", "Ga", "P", "P", "Ga", "P", "P", "P", "P", "Al", "Al", "Al", "Al", "P", "Al", "Al", "Al", "Al", "P", "P", "P", "P", "Al", "P", "Al", "P", "Al", "P", "Al", "P", "Al", "P", "Al", "P", "Al", "P", "Al", "P", "Al", "P", "Al", "P", "Al", "P", "Al", "P", "Al", "P", "Al", "P", "Al", "P", "Al", "P", "Al", "P", "Al", "P", "Al", "P", "Al", "P", "Al", "P", "Al", "P", "Al", "P", "Al", "P", "Al", "P", "Al", "P", "Al", "P", "Al", "P", "P", "P", "P", "P", "Al", "Al", "Al", "Al", "Al", "Al", "Al", "Al", "P", "P", "P", "P", "P", "P", "Al", "P", "P", "Al", "Ga", "Al", "Ga", "Ga", "Ga", "P", "Ga", "Ga", "Ga", "Ga", "Ga", "Ga", "Ga", "Ga", "Ga", "Ga", "Ga", "Ga", "Ga", "Ga", "Ga", "Ga", "Ga", "Ga", "Ga", "Ga", "Ga", "Ga", "Ga", "Ga", "Ga", "Ga", "Ga", "Ga", "Ga", "Ga", "Ga", "Ga", "Ga", "Ga", "Ga", "Ga", "Ga", "Ga", "Ga", "Ga", "Ga", "Ga", "Ga", "Ga"], "cartesian_positions_angstrom": [[-1.535, -3.583, -16.345], [-6.101, -2.677, -16.077], [-2.522, -0.199, -15.817], [-4.852, -5.994, -15.756], [-10.09, -7.614, -15.486], [-7.241, -7.42, -15.598], [-5.763, -0.246, -15.456], [-4.108, -9.78, -15.399], [-3.63, -2.363, -15.054], [-7.198, -4.725, -15.047], [-6.205, -9.132, -14.031], [-1.89, -3.833, -13.775], [-5.104, -3.914, -13.665], [-8.549, -6.174, -13.574], [-4.029, 0.032, -13.497], [-3.442, -5.938, -13.66], [-10.512, -10.286, -13.159], [-1.772, -2.521, -11.67], [-7.541, -1.171, -11.733], [-5.867, -8.272, -11.708], [-5.719, -2.696, -11.603], [-3.792, -1.285, -11.557], [-7.914, -7.048, -11.535], [-9.842, -8.464, -11.508], [-3.914, -6.927, -11.586], [-1.915, -4.022, -9.777], [-5.827, -4.118, -9.714], [-5.766, -9.572, -9.707], [-7.79, -5.475, -9.724], [-3.851, -5.427, -9.741], [-7.712, -0.037, -9.654], [-3.831, 0.026, -9.607], [-9.672, -9.638, -9.505], [-5.776, -8.18, -7.783], [-1.937, -2.767, -7.751], [-5.814, -2.76, -7.756], [-9.666, -8.167, -7.689], [-7.723, -6.815, -7.76], [-3.85, -6.788, -7.774], [-7.753, -1.401, -7.729], [-3.867, -1.4, -7.724], [-7.729, -5.472, -5.807], [-9.672, -9.577, -5.788], [-3.869, -5.47, -5.806], [-5.8, -9.557, -5.832], [-3.862, -0.0, -5.808], [-5.8, -4.102, -5.802], [-0.005, -0.0, -5.811], [-1.931, -4.114, -5.804], [-5.804, -2.736, -3.869], [-7.738, -6.84, -3.869], [-1.935, -2.736, -3.869], [-3.869, -6.84, -3.869], [-5.804, -8.208, -3.869], [-3.869, -1.368, -3.869], [-9.673, -8.208, -3.869], [-7.738, -1.368, -3.869], [-3.869, 0.0, -1.935], [-5.804, -4.104, -1.935], [0.0, 0.0, -1.935], [-1.935, -4.104, -1.935], [-3.869, -5.472, -1.935], [-5.804, -9.576, -1.935], [-7.738, -5.472, -1.935], [-9.673, -9.576, -1.935], [-5.804, -8.208, 0.0], [-3.869, -1.368, 0.0], [-9.673, -8.208, 0.0], [-7.738, -1.368, 0.0], [-1.935, -2.736, 0.0], [-3.869, -6.84, 0.0], [-5.804, -2.736, 0.0], [-7.738, -6.84, 0.0], [-3.869, -5.472, 1.935], [-5.804, -9.576, 1.935], [-7.738, -5.472, 1.935], [-9.673, -9.576, 1.935], [0.0, 0.0, 1.935], [-1.935, -4.104, 1.935], [-3.869, 0.0, 1.935], [-5.804, -4.104, 1.935], [-1.935, -2.736, 3.869], [-3.869, -6.84, 3.869], [-5.804, -2.736, 3.869], [-7.738, -6.84, 3.869], [-9.673, -8.208, 3.869], [-7.738, -1.368, 3.869], [-5.804, -8.208, 3.869], [-3.869, -1.368, 3.869], [-0.002, 0.003, 5.795], [-1.94, -4.103, 5.809], [-3.874, -0.007, 5.813], [-5.806, -4.106, 5.807], [-7.744, -5.472, 5.816], [-9.673, -9.572, 5.815], [-3.872, -5.476, 5.809], [-5.811, -9.577, 5.8], [-7.743, -1.375, 7.715], [-3.876, -6.843, 7.749], [-3.878, -1.371, 7.762], [-7.746, -6.822, 7.772], [-5.822, -8.199, 7.725], [-9.67, -8.2, 7.753], [-5.81, -2.743, 7.748], [-1.94, -2.743, 7.753], [-7.743, 0.036, 9.608], [-3.894, 0.008, 9.696], [-3.886, -5.487, 9.695], [-7.74, -5.476, 9.742], [-5.823, -9.572, 9.644], [-1.944, -4.124, 9.694], [-5.813, -4.115, 9.684], [-9.686, -9.547, 9.705], [-7.738, -1.323, 11.503], [-3.915, -1.435, 11.607], [-1.916, -2.714, 11.587], [-3.905, -6.817, 11.662], [-7.738, -6.854, 11.69], [-5.827, -8.233, 11.588], [-5.873, -2.773, 11.627], [-9.678, -8.177, 11.658], [-3.867, -5.255, 13.472], [-3.744, -0.219, 13.599], [-7.77, -0.113, 13.543], [-5.814, -9.683, 13.444], [-1.586, -3.923, 13.811], [-9.581, -9.53, 13.785], [-7.777, -6.069, 13.966], [-6.285, -3.916, 13.802], [-3.26, -2.188, 15.272], [-7.855, -1.982, 15.142], [-2.415, -5.791, 15.474], [-5.472, -5.857, 15.421], [-5.623, -8.364, 15.381], [-8.505, -7.907, 15.716], [-8.599, -10.751, 15.956], [-11.051, -9.375, 15.866], [-9.249, -3.677, 16.507], [-5.649, -3.051, 16.202], [-6.504, -5.156, 17.68], [-3.504, -2.769, 17.828], [-6.732, -0.562, 17.438], [-6.747, -9.298, 17.48], [-2.774, -7.248, 17.589], [-4.007, -0.356, 18.524], [-4.172, -9.302, 18.347], [-7.957, -7.08, 18.352], [-3.964, -5.123, 18.523], [-7.653, -2.782, 18.211], [-5.82, -3.848, 20.028], [-1.913, -1.693, 19.829], [-9.94, -10.448, 19.897], [-6.069, -8.206, 19.924], [-2.033, -5.993, 20.054], [-4.724, -1.694, 20.854], [-4.841, -10.476, 20.736], [-8.752, -8.36, 20.693], [-4.809, -6.196, 20.784], [-8.394, -3.988, 20.685], [-6.612, -5.179, 22.6], [-2.682, -2.938, 22.067], [-6.81, -0.652, 22.218], [-6.868, -9.519, 22.212], [-2.967, -7.312, 22.353], [-4.094, -0.524, 23.353], [-4.231, -9.336, 23.132], [-8.05, -7.274, 23.122], [-3.991, -4.906, 23.044], [-7.754, -2.865, 23.085]]}}, {"contact_face": "(001)", "contact_strains_percent": [1.9, -2.0], "area_angstrom2": 84.7, "formula": "Al56Ga64P60", "electron_barrier_eV": 0.86, "hole_barrier_eV": 1.4, "interface_energy_J_per_m2": 0.88, "rough_electron_barriers_at_the_semiconductors_upper_and_lower_faces_from_the_field_in_its_middle_eV": [0.78, 0.94], "k_mesh": [4, 2, 1], "largest_force_eV_per_angstrom": 0.074, "relaxation_settled": true, "thickest_mixed_layer_angstrom": 0.2, "contact_atoms": 64, "contact_atoms_over_3.6_angstrom_from_the_semiconductors": 47, "structure_from_the_learned_potential": {"lattice_angstrom": [[-7.738, 0.0, 0.0], [-3.869, -10.944, 0.0], [0.985, -6.082, 43.211]], "species": ["Ga", "Ga", "Ga", "Ga", "Ga", "Ga", "Ga", "Ga", "Ga", "Ga", "Ga", "Ga", "Al", "P", "P", "Ga", "Ga", "P", "P", "Ga", "Al", "P", "P", "Al", "Al", "P", "Al", "P", "P", "P", "P", "Al", "P", "Al", "Al", "Al", "Al", "Al", "Al", "Al", "P", "P", "P", "P", "Al", "P", "Al", "P", "Al", "P", "Al", "P", "Al", "P", "Al", "P", "Al", "P", "Al", "P", "Al", "P", "Al", "P", "Al", "P", "Al", "P", "Al", "P", "Al", "P", "Al", "P", "Al", "P", "Al", "P", "Al", "P", "Al", "P", "Al", "P", "Al", "P", "Al", "P", "Al", "P", "Al", "P", "Al", "P", "Al", "P", "Al", "P", "Al", "P", "P", "P", "P", "P", "Al", "Al", "Al", "Al", "Al", "Al", "Al", "Al", "P", "P", "P", "P", "P", "P", "P", "Al", "Al", "Al", "Al", "P", "P", "Al", "P", "Ga", "Al", "P", "Al", "P", "Ga", "Ga", "Ga", "Ga", "Ga", "Ga", "Ga", "Ga", "Ga", "Ga", "Ga", "Ga", "Ga", "Ga", "Ga", "Ga", "Ga", "Ga", "Ga", "Ga", "Ga", "Ga", "Ga", "Ga", "Ga", "Ga", "Ga", "Ga", "Ga", "Ga", "Ga", "Ga", "Ga", "Ga", "Ga", "Ga", "Ga", "Ga", "Ga", "Ga", "Ga", "Ga", "Ga", "Ga", "Ga", "Ga", "Ga", "Ga"], "cartesian_positions_angstrom": [[-5.216, -7.155, -17.32], [-9.148, -4.963, -17.609], [-8.383, -9.612, -16.863], [-2.153, -1.214, -16.83], [-3.62, -3.621, -16.698], [-3.394, -6.224, -15.871], [-7.444, -1.057, -15.769], [-4.527, -1.158, -15.669], [-6.087, -3.304, -15.692], [-1.025, -3.362, -15.673], [-6.481, -8.224, -15.444], [-8.991, -7.552, -15.005], [-7.708, 0.19, -13.644], [-5.887, -9.552, -13.577], [-5.846, -4.319, -13.57], [-3.973, 0.027, -13.519], [-3.763, -5.447, -13.539], [-9.651, -9.366, -13.532], [-1.811, -4.072, -13.508], [-7.803, -5.708, -13.472], [-5.837, -2.775, -11.704], [-7.688, -1.268, -11.714], [-3.888, -1.409, -11.645], [-1.865, -2.656, -11.637], [-5.794, -8.22, -11.603], [-3.854, -6.836, -11.618], [-9.674, -8.203, -11.502], [-7.728, -6.892, -11.471], [-5.803, -4.07, -9.707], [-1.922, -4.061, -9.711], [-5.79, -9.61, -9.691], [-3.867, -0.033, -9.686], [-9.662, -9.603, -9.621], [-3.866, -5.438, -9.695], [-7.716, -0.018, -9.679], [-7.731, -5.433, -9.626], [-5.793, -8.213, -7.756], [-5.795, -2.729, -7.744], [-1.934, -2.741, -7.74], [-9.667, -8.201, -7.716], [-3.865, -6.826, -7.763], [-3.86, -1.37, -7.735], [-7.736, -1.38, -7.743], [-7.726, -6.837, -7.726], [-7.734, -5.469, -5.792], [-9.672, -9.578, -5.796], [-3.866, -5.476, -5.807], [-5.797, -9.573, -5.813], [-3.863, 0.006, -5.802], [-5.799, -4.104, -5.813], [0.002, -0.002, -5.806], [-1.931, -4.108, -5.808], [-5.804, -2.736, -3.869], [-7.738, -6.84, -3.869], [-1.935, -2.736, -3.869], [-3.869, -6.84, -3.869], [-5.804, -8.208, -3.869], [-3.869, -1.368, -3.869], [-9.673, -8.208, -3.869], [-7.738, -1.368, -3.869], [-3.869, 0.0, -1.935], [-5.804, -4.104, -1.935], [0.0, 0.0, -1.935], [-1.935, -4.104, -1.935], [-3.869, -5.472, -1.935], [-5.804, -9.576, -1.935], [-7.738, -5.472, -1.935], [-9.673, -9.576, -1.935], [-5.804, -8.208, 0.0], [-3.869, -1.368, 0.0], [-9.673, -8.208, 0.0], [-7.738, -1.368, 0.0], [-1.935, -2.736, 0.0], [-3.869, -6.84, 0.0], [-5.804, -2.736, 0.0], [-7.738, -6.84, 0.0], [-3.869, -5.472, 1.935], [-5.804, -9.576, 1.935], [-7.738, -5.472, 1.935], [-9.673, -9.576, 1.935], [0.0, 0.0, 1.935], [-1.935, -4.104, 1.935], [-3.869, 0.0, 1.935], [-5.804, -4.104, 1.935], [-1.935, -2.736, 3.869], [-3.869, -6.84, 3.869], [-5.804, -2.736, 3.869], [-7.738, -6.84, 3.869], [-9.673, -8.208, 3.869], [-7.738, -1.368, 3.869], [-5.804, -8.208, 3.869], [-3.869, -1.368, 3.869], [-0.006, -0.006, 5.809], [-1.943, -4.104, 5.805], [-3.881, 0.002, 5.802], [-5.812, -4.118, 5.797], [-7.753, -5.473, 5.795], [-9.684, -9.572, 5.82], [-3.873, -5.477, 5.805], [-5.81, -9.58, 5.801], [-3.888, -1.381, 7.732], [-7.755, -6.846, 7.727], [-7.749, -1.386, 7.744], [-3.884, -6.832, 7.759], [-1.95, -2.744, 7.74], [-5.816, -2.754, 7.726], [-9.693, -8.21, 7.762], [-5.816, -8.204, 7.722], [-7.766, -5.481, 9.652], [-3.893, 0.006, 9.646], [-7.767, -0.012, 9.673], [-3.877, -5.486, 9.711], [-1.949, -4.097, 9.694], [-9.704, -9.587, 9.71], [-5.823, -9.597, 9.631], [-5.824, -4.116, 9.672], [-7.762, -6.908, 11.556], [-3.891, -1.35, 11.58], [-3.898, -6.912, 11.641], [-1.974, -2.717, 11.624], [-5.848, -2.645, 11.53], [-5.833, -8.245, 11.55], [-9.685, -8.268, 11.688], [-7.786, -1.305, 11.672], [-2.072, -4.243, 13.447], [-7.772, -5.418, 13.347], [-5.853, -4.038, 13.397], [-3.818, -0.118, 13.587], [-4.032, -5.556, 13.579], [-5.831, -9.576, 13.491], [-7.732, 0.055, 13.653], [-9.592, -9.608, 13.694], [-9.014, -8.387, 15.693], [-1.564, -3.655, 15.66], [-6.634, -3.45, 15.539], [-3.093, -1.409, 15.646], [-8.128, -1.323, 15.674], [-6.356, -8.404, 15.438], [-4.659, -6.562, 15.874], [-7.503, -6.055, 15.819], [-2.232, -6.168, 16.767], [-5.318, -4.543, 17.415], [-10.194, -8.96, 17.916], [-1.366, -0.432, 17.881], [-6.624, -1.948, 17.696], [-7.429, -9.63, 17.507], [-4.231, -1.102, 17.875], [-4.911, -8.736, 17.57], [-7.442, -6.002, 18.407], [-2.991, -3.722, 17.771], [-2.731, -6.56, 19.275], [-6.505, -8.141, 19.52], [-10.008, -11.042, 19.624], [-2.634, -2.1, 19.794], [-6.684, -3.662, 19.586], [-5.1, -5.901, 19.886], [-8.892, -8.642, 20.155], [-4.66, -11.302, 20.447], [-4.914, -2.252, 20.838], [-9.083, -4.39, 19.98], [-9.087, -6.405, 21.728], [-5.115, -8.97, 21.489], [-8.741, -10.797, 21.936], [-0.944, -2.501, 21.987], [-5.031, -4.537, 22.237], [-6.585, -6.685, 22.119], [-10.487, -8.672, 22.266], [-6.325, -11.028, 22.626], [-6.384, -2.219, 23.072], [-2.585, -4.29, 22.947], [-2.781, -6.723, 24.123], [-6.138, -8.571, 23.905], [-10.438, -10.778, 24.03], [-2.453, -1.962, 24.405], [-6.453, -4.504, 24.496], [-5.15, -6.622, 25.258], [-8.656, -8.771, 24.222], [-5.032, -10.584, 25.212], [-4.865, -2.636, 25.476], [-8.854, -4.856, 25.323]]}, "structure_relaxed_in_r2scan": {"lattice_angstrom": [[-7.738, 0.0, 0.0], [-3.869, -10.944, 0.0], [0.92, -6.023, 43.185]], "species": ["Ga", "Ga", "Ga", "Ga", "Ga", "Ga", "Ga", "Ga", "Ga", "Ga", "Ga", "Ga", "Al", "P", "P", "Ga", "Ga", "P", "P", "Ga", "Al", "P", "P", "Al", "Al", "P", "Al", "P", "P", "P", "P", "Al", "P", "Al", "Al", "Al", "Al", "Al", "Al", "Al", "P", "P", "P", "P", "Al", "P", "Al", "P", "Al", "P", "Al", "P", "Al", "P", "Al", "P", "Al", "P", "Al", "P", "Al", "P", "Al", "P", "Al", "P", "Al", "P", "Al", "P", "Al", "P", "Al", "P", "Al", "P", "Al", "P", "Al", "P", "Al", "P", "Al", "P", "Al", "P", "Al", "P", "Al", "P", "Al", "P", "Al", "P", "Al", "P", "Al", "P", "Al", "P", "P", "P", "P", "P", "Al", "Al", "Al", "Al", "Al", "Al", "Al", "Al", "P", "P", "P", "P", "P", "P", "P", "Al", "Al", "Al", "Al", "P", "P", "Al", "P", "Ga", "Al", "P", "Al", "P", "Ga", "Ga", "Ga", "Ga", "Ga", "Ga", "Ga", "Ga", "Ga", "Ga", "Ga", "Ga", "Ga", "Ga", "Ga", "Ga", "Ga", "Ga", "Ga", "Ga", "Ga", "Ga", "Ga", "Ga", "Ga", "Ga", "Ga", "Ga", "Ga", "Ga", "Ga", "Ga", "Ga", "Ga", "Ga", "Ga", "Ga", "Ga", "Ga", "Ga", "Ga", "Ga", "Ga", "Ga", "Ga", "Ga", "Ga", "Ga"], "cartesian_positions_angstrom": [[-5.225, -7.107, -17.287], [-9.092, -5.003, -17.543], [-8.369, -9.579, -16.918], [-2.148, -1.206, -16.88], [-3.597, -3.586, -16.684], [-3.346, -6.239, -15.888], [-7.437, -1.066, -15.838], [-4.534, -1.194, -15.694], [-6.092, -3.325, -15.691], [-1.041, -3.324, -15.652], [-6.481, -8.307, -15.492], [-8.93, -7.535, -14.976], [-7.685, 0.175, -13.671], [-5.881, -9.588, -13.603], [-5.881, -4.344, -13.575], [-4.0, 0.016, -13.532], [-3.778, -5.455, -13.573], [-9.649, -9.359, -13.53], [-1.84, -4.045, -13.505], [-7.872, -5.692, -13.451], [-5.849, -2.786, -11.719], [-7.687, -1.271, -11.725], [-3.906, -1.405, -11.645], [-1.878, -2.639, -11.636], [-5.801, -8.227, -11.633], [-3.864, -6.834, -11.63], [-9.68, -8.202, -11.503], [-7.734, -6.896, -11.456], [-5.808, -4.07, -9.71], [-1.93, -4.061, -9.711], [-5.794, -9.605, -9.701], [-3.875, -0.026, -9.698], [-9.672, -9.602, -9.62], [-3.872, -5.44, -9.712], [-7.723, -0.02, -9.699], [-7.734, -5.434, -9.628], [-5.798, -8.213, -7.767], [-5.798, -2.727, -7.755], [-1.936, -2.741, -7.746], [-9.672, -8.197, -7.722], [-3.87, -6.824, -7.769], [-3.863, -1.366, -7.74], [-7.741, -1.375, -7.751], [-7.732, -6.835, -7.72], [-7.733, -5.467, -5.796], [-9.675, -9.575, -5.797], [-3.871, -5.475, -5.814], [-5.8, -9.568, -5.815], [-3.866, 0.004, -5.808], [-5.8, -4.097, -5.813], [-0.001, -0.003, -5.814], [-1.935, -4.106, -5.806], [-5.804, -2.736, -3.869], [-7.738, -6.84, -3.869], [-1.935, -2.736, -3.869], [-3.869, -6.84, -3.869], [-5.804, -8.208, -3.869], [-3.869, -1.368, -3.869], [-9.673, -8.208, -3.869], [-7.738, -1.368, -3.869], [-3.869, 0.0, -1.935], [-5.804, -4.104, -1.935], [0.0, 0.0, -1.935], [-1.935, -4.104, -1.935], [-3.869, -5.472, -1.935], [-5.804, -9.576, -1.935], [-7.738, -5.472, -1.935], [-9.673, -9.576, -1.935], [-5.804, -8.208, 0.0], [-3.869, -1.368, 0.0], [-9.673, -8.208, 0.0], [-7.738, -1.368, 0.0], [-1.935, -2.736, 0.0], [-3.869, -6.84, 0.0], [-5.804, -2.736, 0.0], [-7.738, -6.84, 0.0], [-3.869, -5.472, 1.935], [-5.804, -9.576, 1.935], [-7.738, -5.472, 1.935], [-9.673, -9.576, 1.935], [0.0, 0.0, 1.935], [-1.935, -4.104, 1.935], [-3.869, 0.0, 1.935], [-5.804, -4.104, 1.935], [-1.935, -2.736, 3.869], [-3.869, -6.84, 3.869], [-5.804, -2.736, 3.869], [-7.738, -6.84, 3.869], [-9.673, -8.208, 3.869], [-7.738, -1.368, 3.869], [-5.804, -8.208, 3.869], [-3.869, -1.368, 3.869], [-0.005, -0.006, 5.814], [-1.942, -4.102, 5.807], [-3.878, -0.001, 5.806], [-5.811, -4.114, 5.796], [-7.751, -5.475, 5.802], [-9.682, -9.573, 5.819], [-3.872, -5.476, 5.809], [-5.809, -9.578, 5.802], [-3.887, -1.378, 7.737], [-7.757, -6.846, 7.734], [-7.747, -1.38, 7.754], [-3.878, -6.829, 7.759], [-1.948, -2.743, 7.748], [-5.815, -2.754, 7.73], [-9.693, -8.215, 7.769], [-5.812, -8.199, 7.726], [-7.759, -5.482, 9.668], [-3.89, 0.007, 9.66], [-7.767, -0.011, 9.693], [-3.877, -5.482, 9.718], [-1.945, -4.101, 9.696], [-9.702, -9.587, 9.719], [-5.823, -9.591, 9.633], [-5.822, -4.111, 9.673], [-7.754, -6.912, 11.567], [-3.884, -1.353, 11.583], [-3.891, -6.908, 11.634], [-1.968, -2.722, 11.633], [-5.846, -2.642, 11.533], [-5.821, -8.25, 11.565], [-9.677, -8.272, 11.705], [-7.787, -1.304, 11.686], [-2.068, -4.26, 13.435], [-7.756, -5.417, 13.362], [-5.847, -4.039, 13.387], [-3.809, -0.139, 13.61], [-4.036, -5.571, 13.58], [-5.833, -9.583, 13.504], [-7.728, 0.043, 13.689], [-9.58, -9.609, 13.716], [-9.032, -8.441, 15.742], [-1.546, -3.69, 15.651], [-6.628, -3.434, 15.519], [-3.103, -1.475, 15.667], [-8.141, -1.328, 15.747], [-6.346, -8.362, 15.429], [-4.573, -6.58, 15.905], [-7.461, -6.045, 15.831], [-2.148, -6.176, 16.822], [-5.391, -4.612, 17.391], [-10.216, -8.956, 17.941], [-1.388, -0.43, 17.914], [-6.579, -1.993, 17.711], [-7.38, -9.626, 17.543], [-4.196, -1.083, 17.912], [-4.914, -8.684, 17.589], [-7.484, -6.009, 18.438], [-3.051, -3.724, 17.72], [-2.682, -6.538, 19.287], [-6.53, -8.093, 19.564], [-10.003, -11.066, 19.61], [-2.607, -2.146, 19.779], [-6.664, -3.684, 19.598], [-5.056, -5.873, 19.85], [-8.914, -8.655, 20.152], [-4.66, -11.309, 20.457], [-4.902, -2.163, 20.842], [-9.057, -4.406, 20.028], [-9.082, -6.428, 21.716], [-5.137, -8.95, 21.474], [-8.752, -10.724, 21.98], [-0.992, -2.459, 22.025], [-5.04, -4.492, 22.176], [-6.571, -6.651, 22.109], [-10.514, -8.65, 22.231], [-6.308, -10.986, 22.638], [-6.404, -2.214, 23.069], [-2.572, -4.323, 22.89], [-2.766, -6.746, 24.081], [-6.09, -8.542, 23.896], [-10.479, -10.754, 24.055], [-2.504, -1.985, 24.407], [-6.452, -4.552, 24.452], [-5.098, -6.58, 25.202], [-8.614, -8.832, 24.194], [-5.096, -10.568, 25.204], [-4.974, -2.565, 25.415], [-8.859, -4.806, 25.267]]}}], "notes_on_the_results": {"notes": ["in cells 1, 2, 3 and 4 the two interfaces together are rich in the semiconductor's anions, as the search could choose among a face's endings and add atoms; a real contact with fewer to draw on could have another barrier", "in 3 of its 4 cells the two crystals have mixed, so the interface isn't abrupt: the barrier there is that of the mixed layer found, and not of the contact's own crystal and face, and the interface energy includes the heat of that reaction, as far as this thin cell and short search let it go", "the search could add or remove atoms at the chemical potentials given, as if from a reservoir, and the interface energy includes what that gained; had the two crystals been their only source, with pure elements left over, the same cells would give 1.08 J/m², or less if those elements reacted in turn", "in cells 1 and 2 the thin contact has sheared, changed its structure or lost its order, as most atoms in its middle have left its crystal's sites, and the interface energy includes what that gained"]}, "run_times": ["structure search with the learned potential PET-MAD, 5 runs (161 to 180 atoms): 407 to 1,035 s each on 16 vCPUs (AMD EPYC, Intel Xeon).", "r²SCAN relaxation in our DFT code, 4 runs (161 to 180 atoms): 168 to 320 s each on 16 vCPUs (AMD EPYC, Intel Xeon).", "r²SCAN single point in our DFT code (161 atoms): 530 s on 16 vCPUs (AMD EPYC).", "r²SCAN single point in our DFT code, 3 runs (165 to 180 atoms): 87 to 347 s each on 16 vCPUs (AMD EPYC, Intel Xeon)."]}